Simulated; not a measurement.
{"formula": "Co5(TeO3)4Br2", "space_group": "C2/c", "property": "magnetic ground state among collinear orders", "method": {"name": "r²SCAN+U+rVV10 (U = 2.3 eV on Co)", "program": "dft", "known_error": "On oxides and halides with a U in our tests, it told rightly whether a magnet has a net moment or is an antiferromagnet in 158 of 184, missed measured ordered moments by 0.3 μB on average, and gave an order to 10 of 11 that really have none. Its competing phases and elements may have used any of our builds. Put on one zero, their energies agreed within 0.13 meV per atom in nine of ten, but about one magnetic run in fifty ended in another state."}, "notes": ["The moments are spins alone, and a site's is that within a sphere whose radius is about 0.4 of its atom's shortest bond.", "A label such as Co1 counts that element's sites, in the structure's order.", "The values with spin–orbit coupling rest on a further run, with no atom moved and the spins started along c. All the others leave it out.", "In our tests on oxides, the gap in r²SCAN with a U missed measured ones by 0.5 eV on average, and was about as often too wide as too narrow."], "caution": "Some of these results are doubtful; see the notes after them.", "values": {"magnetic_order": "antiferromagnetic", "kind_of_order_is_decided_in_this_method": false, "net_moment_μB_per_formula_unit": 0.0, "site_moments_μB": {"Co1": [2.58, -2.58], "Co2": [2.58, -2.58], "Co3": [2.57, -2.57], "O1": [0.03, -0.03], "O5": [0.06, -0.06]}, "with_spin_orbit": {"sizes_of_spin_moments_μB": {"Co": 2.57}}, "without_it_on_the_same_k_points": {"sizes_of_spin_moments_μB": {"Co": 2.58}}, "list_of_orders": [{"order": "the ground state's order (spins opposed in none of the Co2–Co3 pairs at 2.83 Å, all of the Co1–Co3 pairs at 3.01 Å, none of the Co2–Co3 pairs at 3.37 Å and all of the Co3–Co3 pairs at 6.09 Å)", "energy_meV_per_magnetic_atom": -7.9}, {"order": "spins opposed in all of the Co2–Co3 pairs at 2.83 Å, none of the Co1–Co3 pairs at 3.01 Å, all of the Co2–Co3 pairs at 3.37 Å and none of the Co3–Co3 pairs at 6.09 Å", "energy_meV_per_magnetic_atom": -7.8}, {"order": "spins opposed in none of the Co2–Co3 pairs at 2.83 Å, all of the Co1–Co3 pairs at 3.01 Å, none of the Co2–Co3 pairs at 3.37 Å and none of the Co3–Co3 pairs at 6.09 Å", "energy_meV_per_magnetic_atom": -7.4}, {"order": "parallel spins", "energy_meV_per_magnetic_atom": 0}]}, "structure": {"cell": {"a": 20.075, "b": 5.258, "c": 16.299, "beta": 124.04}, "sites": [["Co", "4e", 0, 0.2365, 0.25], ["Co", "8f", 0.0082, 0.2201, 0.618], ["Co", "8f", 0.0872, 0.2196, 0.4721], ["Te", "8f", 0.1249, 0.3118, 0.1395], ["Te", "8f", 0.1451, 0.2889, 0.8767], ["Br", "8f", 0.2407, 0.3168, 0.6019], ["O", "8f", 0.0413, 0.1638, 0.1456], ["O", "8f", 0.0634, 0.4951, 0.3673], ["O", "8f", 0.0698, 0.3919, 0.5686], ["O", "8f", 0.0773, 0.0097, 0.8554], ["O", "8f", 0.0938, 0.1388, 0.021], ["O", "8f", 0.1132, 0.34, 0.7477]], "relaxed_in": "r²SCAN+U+rVV10 (U = 2.3 eV on Co)", "starting_structure": "a calculated one from the Materials Project"}, "ground_state": {"method": "r²SCAN+U+rVV10", "program": "dft", "energy_above_hull_meV_per_atom": 0}, "notes_on_the_results": {"notes": ["By their coarse meshes of k-points, the list's energies can be several meV off.", "The magnetic order is undecided, since the lowest states are too close to rank with confidence. One of them has a net moment of 3.0 μB per formula unit, and the values are for another. Spins are parallel out to 2.83 Å, and opposed in all of the Co1–Co3 pairs at 3.01 Å and in all of the Co1–Co2 pairs at 3.29 Å.", "This is the lowest state found from 76 collinear starts. The list's distances and energies, per Co, are from rougher runs with fewer k-points, on the structure relaxed from parallel spins. With the two compared states relaxed and with the full k-points, this state lies 8.1 meV per Co below parallel spins. The gap depends on the order: in r²SCAN+U+rVV10 and on the same k-points, another state, with a net moment of 3.0 μB per formula unit, has a gap that is 0.08 eV narrower. The list leaves out further states, from −7.3 up.", "The electrons with a U may settle in several states, and this is the lowest that a search found in this cell."]}}